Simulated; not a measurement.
{"step": "H in the O vacancy → the vacancy + H on a nearby anion, in a cell of charge +1", "site": "a vacancy of O", "place": "5.1 Å into the amorphous HfO₂ from interface 1, amorphous In₃GaZn₂O₈ under amorphous HfO₂", "stack": "amorphous HfO₂ on amorphous In₃GaZn₂O₈", "series": ["the reactions of one O vacancy (at O221, a vacancy of O) in a stack of amorphous HfO₂ on amorphous In₃GaZn₂O₈, by the reagent", "the step H in the O vacancy → the vacancy + H on a nearby anion, in a cell of charge +1, at the O vacancy of amorphous HfO₂ in a stack of amorphous HfO₂ on amorphous In₃GaZn₂O₈, by its depth at interface 1, amorphous In₃GaZn₂O₈ under amorphous HfO₂", "H in the O vacancy → the vacancy + H on a nearby anion, in a cell of charge +1, at the vacancy that O221 leaves in a stack of amorphous HfO₂ on amorphous InGa₃Zn₂O₈, and in stacks made from the same glass, by the channel's share of In among In and Ga"], "model": "The clean cell has 260 atoms and is 11.0 × 11.0 Å in the plane. It repeats 14 Å of amorphous In₃GaZn₂O₈ and 12 Å of amorphous HfO₂, with no vacuum. The periodic stack has 14 Å of amorphous In₃GaZn₂O₈ and 12 Å of amorphous HfO₂, with two abrupt interfaces and no hydrogen. Both glasses were melted and quenched together, with walls to keep their cations from mixing, on the learned potential NEP89, and then annealed on the learned potential PET-MAD, while a restraint kept the layers from polarising along the normal. This one was chosen from 8 that r²SCAN relaxed, by their energies, gaps, built-in fields and odd coordinations. It was quenched as InGaZnO₄, and In then replaced half of the Ga, evenly in depth and on the sites with more neighbours. r²SCAN aged it by keeping whichever of 812 local disturbances lowered it, and relaxed its atoms and its period at a fixed area. The glass rearranged on that replacement, with atoms moving by up to 2.3 Å, so a site may have other neighbours than in the InGaZnO₄ stack. The disorder of so small a cell leaves a built-in field of about 0.4 V/nm in the amorphous In₃GaZn₂O₈, in r²SCAN. It is one model of many possible local structures.", "method": "Plane-wave PAW DFT in our DFT code, with waves that fade out about a cutoff of 510 eV and end at 561, the one k-point (¼, ¼, ¼) and 0.01 eV of Gaussian smearing. A model of springs sketched routes for this step, with its possible partners and the sides from which they meet. A learned potential followed those, and proposed 4 routes. The meta-GGA r²SCAN took a single point at each one's top, and relaxed the ends of each, with all atoms free in a fixed lattice. It ran a climbing-image nudged elastic band of five inner images on 3 of them, and the one with about the lowest top is given, with a preference for the named bonds and for low ends. The screened hybrid HSE06 then relaxed that route's ends and band again. The values in the double range-separated hybrid HISS are single points on HSE06's structures. A charge's periodic images are removed by this study's own solution of Komsa and Pasquarello's model for layered dielectrics. A band edge is the bulk's in the same functional, lined up by the potential in its layer. Every functional's start, top and end were solved with a search for lower electronic states. This is one step at one site of one model, and another mechanism can be lower. The energies have no vibrations, tunnelling or temperature.", "known_errors": "Against 10 measured activation energies of H₂'s reaction with dangling bonds and of the H's loss, with zero-point terms, HSE06 was 0.35 eV off on average (16% of their size). That missed our marks, but beat predicting no change between like cases. The others' mean misses were: HISS 0.36 eV (17%), r²SCAN 0.39 eV (18%). At the Si and Ge of a channel, its barriers counted from H₂ in the gas were on average 0.33 eV too low (21%), and its energies to free an H atom 0.48 eV too high (18%). Some of the measured barriers count from H₂ dissolved in the oxide, which could move that first error by 0.1 eV (6%) either way. Those are all in Si, SiGe, SiC or SiO₂, and no other material's, passivant's or step's energy was checked. In 162 cases drawn at random, a wider search from another seed found a top over 0.1 eV lower in r²SCAN for 11, by up to 1.05 eV (65% of its barrier). In 124 cases, VASP's r²SCAN barrier on the same structures differed by 0.01 eV on average (0.9%).", "notes": ["In HSE06 and r²SCAN an atom over 5 Å away moves by over 0.4 Å between the ends, so the energies may include a change in the stack itself.", "The two paths differ in whether In5–O195, In9–O218 and In27–O240 change, so some of the functionals' spread may come from that.", "In HSE06, HISS and r²SCAN the end has two electrons in the stack's own bands, or on atoms further from the site. Its energy then may depend on this thin cell, so no barrier or reaction energy uses it.", "In r²SCAN the top is lower with more unpaired spins than the path had, and has that state's energy, without a relaxation of its own."], "conventions": "The reaction energy is the end's less the start's. Each is this route's own local minimum, with the reactants or the products side by side, and their lowest form can lie well under it. Atoms keep their numbers in the clean stack, but for added ones and the site's own H, which follow those, and z runs across the layers. Each near atom is given in one periodic image, so a bond may cross the cell's edge. An IAO charge is an atom's charge in our DFT code's intrinsic atomic orbitals. This thin cell's gap is wider than the bulk's, so it can hold a carrier on atoms that it would leave in a thick layer.", "bonds_in_HSE06": {"broken": ["In5–O191", "In5–O195", "In9–O218", "In9–O250", "In27–O207", "Hf164–H261", "Hf167–H261", "Hf173–O201"], "formed": ["In5–O260", "In27–O240", "O88–H261", "Hf144–O195", "Hf164–O201"]}, "barrier_eV": {"HSE06": 2.64, "HISS": 2.86, "r²SCAN": 2.63}, "agreement_of_the_functionals": {"spread_of_the_barrier": "0.23 eV, or 9% of HSE06's barrier"}, "paths": {"HSE06": {"distance_along_it_angstrom": [0.0, 0.9, 1.99, 2.66, 3.67, 4.63, 5.53], "uncorrected_energy_eV": [0.0, 0.44, 2.64, 2.35, 1.21, 0.84, 0.59], "lengths_angstrom": {"In5–O191": [2.21, 2.21, 2.2, 2.22, 2.37, 2.56, 2.92], "In5–O195": [2.49, 2.48, 2.49, 2.62, 3.1, 3.39, 3.52], "In5–O260": [3.15, 3.15, 3.15, 3.06, 2.67, 2.37, 2.23], "In9–O218": [2.48, 2.48, 2.48, 2.5, 2.6, 2.75, 2.88], "In9–O250": [2.33, 2.33, 2.33, 2.38, 2.52, 2.55, 2.73], "In27–O207": [2.27, 2.27, 2.27, 2.31, 2.6, 2.76, 2.92], "In27–O240": [2.7, 2.7, 2.7, 2.65, 2.36, 2.28, 2.23], "O88–H261": [2.82, 2.31, 1.2, 0.97, 0.98, 0.97, 0.97], "Hf144–O195": [3.03, 3.01, 3.02, 2.93, 2.59, 2.43, 2.4], "Hf164–O201": [3.59, 3.7, 3.7, 3.7, 3.42, 2.58, 2.19], "Hf164–H261": [1.96, 1.93, 2.06, 2.49, 2.65, 2.6, 2.56], "Hf167–H261": [2.05, 1.97, 2.48, 2.94, 3.0, 2.88, 2.93], "Hf173–O201": [2.36, 2.39, 2.33, 2.39, 2.77, 3.45, 3.77]}}, "r²SCAN": {"distance_along_it_angstrom": [0.0, 0.71, 1.75, 2.59, 3.51, 4.42, 5.27], "uncorrected_energy_eV": [0.0, -0.01, 0.65, 2.61, 1.01, 0.66, 0.36], "lengths_angstrom": {"In5–O191": [2.24, 2.39, 2.41, 2.43, 2.53, 2.6, 2.87], "In5–O260": [3.03, 2.54, 2.48, 2.46, 2.36, 2.32, 2.26], "In9–O250": [2.4, 2.41, 2.42, 2.43, 2.53, 2.62, 2.82], "In27–O207": [2.33, 2.35, 2.38, 2.4, 2.54, 2.61, 2.63], "O88–H261": [2.81, 2.8, 2.16, 1.23, 0.97, 0.98, 0.97], "Hf144–O195": [2.96, 2.57, 2.51, 2.51, 2.45, 2.42, 2.41], "Hf164–O201": [3.57, 3.57, 3.65, 3.68, 3.52, 2.69, 2.19], "Hf164–H261": [1.95, 1.95, 1.94, 2.08, 2.62, 2.61, 2.56], "Hf167–H261": [2.04, 2.04, 1.99, 2.5, 2.98, 2.87, 2.91], "Hf173–O201": [2.38, 2.36, 2.38, 2.34, 2.62, 3.35, 3.76]}}}, "hydrogen's_vibrations_in_r²SCAN": {"moving_atoms_with_all_others_held": ["H261"], "harmonic_modes_per_cm": {"start": [731, 827, 1631], "top": ["1433i", 875, 1508], "end": [621, 981, 3542]}, "zero_point_energy_to_add_eV": {"barrier": {"H": -0.05, "D": -0.035}, "reverse_barrier": {"H": -0.171, "D": -0.121}, "reaction_energy": {"H": 0.121, "D": 0.086}}}, "rates": {"about": "Estimates as (kT/h) exp(−barrier/kT), with any zero-point term above, and with no entropy or tunnelling. They are for atoms that already lie as at that end, so the supply of a reactant isn't in them. A barrier under 0.15 eV has none, nor has a path with no top between its ends, or an end that is held or that lies over a dip. The isotope ratio is from the harmonic partition functions of the modes above. An error of 0.1 eV is a factor of 18 at 125 °C, and of 6 at 400 °C.", "forward at 125 °C": {"log10_per_second": {"HSE06": -19.9, "HISS": -22.7, "r²SCAN": -19.7}, "spread_in_decades": 3.0, "rate_over_that_with_D_for_every_moving_H": 1.7}, "forward at 400 °C": {"log10_per_second": {"HSE06": -6.2, "HISS": -7.9, "r²SCAN": -6.2}, "spread_in_decades": 1.7, "rate_over_that_with_D_for_every_moving_H": 1.5}}, "electrons_in_HSE06": {"gap of amorphous In₃GaZn₂O₈, eV": 2.26, "start": {"iao_charges": {"H261": -0.34, "Hf164": 1.52, "Hf167": 1.47, "O88": -0.75}}, "top": {"iao_charges": {"H261": 0.13, "Hf164": 1.32, "Hf167": 1.27, "O88": -0.74}, "localised orbitals over the valence edge of amorphous In₃GaZn₂O₈": [{"eV": 2.21, "spin": "both", "filling": 1.0, "largest_shares": {"H261": 0.29, "Hf164": 0.17, "Hf167": 0.16, "O88": 0.1}}, {"eV": 4.82, "spin": "both", "filling": 0.0, "largest_shares": {"Hf164": 0.2, "Hf167": 0.11, "H261": 0.08, "O198": 0.04}}]}, "end": {"iao_charges": {"H261": 0.38, "Hf164": 1.6, "Hf167": 1.47, "O88": -0.74}}}, "ends_in_HSE06": {"start": [{"atom": "H261", "bonds_angstrom": {"Hf164": 1.956, "Hf167": 2.047}, "bond_angles_degrees": [145.2]}, {"atom": "Hf164", "bonds_angstrom": {"H261": 1.956, "O117": 2.027, "O88": 2.033, "O248": 2.038, "O198": 2.182, "O73": 2.242}}, {"atom": "Hf167", "bonds_angstrom": {"O92": 1.944, "O254": 2.045, "H261": 2.047, "O201": 2.129, "O139": 2.158, "O243": 2.273, "O246": 2.318}}, {"atom": "O88", "bonds_angstrom": {"Hf164": 2.033, "Hf178": 2.085, "Hf163": 2.128}, "bond_angles_degrees": [95.3, 121.8, 142.0]}], "end": [{"atom": "H261", "bonds_angstrom": {"O88": 0.967}}, {"atom": "Hf164", "bonds_angstrom": {"O117": 2.019, "O198": 2.056, "O248": 2.071, "O73": 2.141, "O201": 2.19, "O88": 2.228}}, {"atom": "Hf167", "bonds_angstrom": {"O92": 1.914, "O254": 2.0, "O201": 2.073, "O139": 2.165, "O243": 2.193, "O246": 2.25}}, {"atom": "O88", "bonds_angstrom": {"H261": 0.967, "Hf164": 2.228, "Hf178": 2.252, "Hf163": 2.258}, "bond_angles_degrees": [93.9, 94.1, 98.4, 100.3, 114.3, 146.3]}]}, "near_atoms_in_HSE06_angstrom": {"start": {"H261": [-1.48, 0.69, 0.64], "O88": [1.12, 0.47, -0.43], "Hf164": [-0.32, 1.9, -0.37], "O92": [-0.55, -1.5, 1.77], "Hf167": [-2.2, -1.22, 0.78], "O202": [1.29, 0.39, 2.07], "O137": [0.07, -1.37, -2.3], "O117": [-0.45, 1.29, -2.3], "O252": [1.82, -2.08, -0.43], "Hf163": [2.59, -0.48, 0.78], "Hf178": [1.83, -0.3, -2.23], "O201": [-2.62, -0.72, -1.24], "O248": [0.9, 3.02, 0.81], "O139": [-1.48, -2.93, -0.33], "Hf170": [0.36, -3.25, -1.37], "O127": [3.25, 1.74, 0.83], "O198": [-2.1, 3.16, -0.24], "O97": [3.67, -0.04, -1.04], "O254": [-3.09, -0.41, 2.44], "O193": [2.58, 1.78, -2.39], "O126": [-1.03, 1.12, 3.68], "Zn57": [0.89, 2.54, -3.14], "O73": [0.21, 3.71, -1.58], "Hf173": [-3.08, -2.95, -1.83], "O131": [-3.8, 2.38, 1.97], "Hf146": [-1.62, 4.75, -1.49], "Hf144": [3.55, 1.41, -4.3], "O191": [-2.03, 2.58, -6.14], "O195": [-4.85, 2.42, -5.47], "In5": [-3.65, 3.03, -7.57], "O250": [-3.86, 4.98, -7.12], "O207": [-5.04, -3.84, 7.82], "O218": [4.9, 3.87, -7.95], "In9": [-4.82, -5.38, -9.15], "In27": [5.48, -3.2, 9.94], "O260": [-4.61, 3.95, -10.42], "O240": [4.23, -2.87, 12.31]}, "top, those over 0.1 Å from the start": {"H261": [0.0, 0.0, 0.0], "Hf164": [-0.45, 1.98, -0.36], "Hf167": [-2.11, -1.1, 0.7], "O201": [-2.84, -0.68, -1.31], "O73": [0.18, 3.82, -1.62]}, "end, those over 0.1 Å from the start": {"H261": [0.4, -0.4, -0.22], "O88": [1.0, 0.34, -0.37], "Hf164": [-0.51, 1.96, -0.54], "O92": [-0.52, -1.33, 1.71], "O137": [0.17, -1.32, -2.25], "O117": [-0.22, 1.33, -2.44], "O252": [1.79, -2.15, -0.33], "Hf163": [2.66, -0.56, 0.87], "Hf178": [1.92, -0.28, -2.33], "O201": [-1.81, 0.2, -0.64], "O248": [0.83, 2.9, 0.73], "O139": [-1.5, -2.83, -0.41], "O97": [3.57, -0.05, -0.98], "Zn57": [1.07, 2.65, -3.18], "Hf173": [-3.15, -3.12, -1.83], "Hf144": [3.73, 1.44, -4.32], "O191": [-1.97, 2.53, -6.05], "O195": [-5.17, 2.25, -5.16], "In5": [-3.77, 3.3, -8.22], "O250": [-3.91, 4.89, -6.92], "O207": [-5.1, -3.92, 7.61], "O218": [4.88, 3.7, -7.94], "In9": [-4.8, -5.12, -9.3], "In27": [5.3, -3.14, 10.36], "O260": [-4.44, 3.98, -10.23], "O240": [4.2, -2.78, 12.26]}}, "other_routes_in_r²SCAN": ["Its top lies 0.04 eV over the given one's.", "Its top lies 0.11 eV over the given one's."], "run_times": ["r²SCAN relaxation in our DFT code (260 atoms): 135 s on 16 vCPUs (AMD EPYC).", "r²SCAN single point with a search for lower states in our DFT code, 5 runs (260 atoms): 209 to 1,544 s each on 32 vCPUs (AMD EPYC).", "sketches of the reaction's routes from a model of springs: 5 s on 2 vCPUs (AMD EPYC).", "searches for saddles and their ends with a learned potential, and not DFT (260 atoms): 58 s on one shared H100.", "r²SCAN single point in our DFT code, 4 runs (260 atoms): 107 to 146 s each on 16 vCPUs (AMD EPYC, Intel Xeon).", "r²SCAN relaxation of a reaction's end in our DFT code, 8 runs (260 atoms): 230 to 580 s each on 16 vCPUs (AMD EPYC).", "r²SCAN elastic band in our DFT code, 3 runs (260 atoms): 1,724 to 1,760 s each on 32 vCPUs (AMD EPYC).", "HSE06 relaxation in our DFT code (260 atoms): 35 s on one H200.", "HSE06 single point with a search for lower states in our DFT code (260 atoms): 1,199 s on 32 vCPUs (AMD EPYC).", "HSE06 relaxation of a reaction's end in our DFT code, 2 runs (260 atoms): 19 to 26 s each on one H200.", "HSE06 elastic band in our DFT code (260 atoms): 351 s on one H100.", "HSE06 single point with a search for lower states in our DFT code, 4 runs (260 atoms): 61 to 84 s each on one H200.", "HISS single point with a search for lower states in our DFT code, 4 runs (260 atoms): 85 to 119 s each on one H200.", "HISS single point with a search for lower states in our DFT code (260 atoms): 1,479 s on 32 vCPUs (AMD EPYC).", "r²SCAN displacements of hydrogen in our DFT code, 3 runs (260 atoms): 352 to 580 s each on 16 vCPUs (AMD EPYC)."]}